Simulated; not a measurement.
{"formula": "GdMnO3", "space_group": "Pnma", "property": "relaxed structure and ground state", "method": {"name": "rVV10", "program": "VASP 6.6.1", "in_general": "The crystal is relaxed with density functional theory in VASP, a plane-wave PAW code, using rVV10, a nonlocal van der Waals functional, with spin. DFT starts from a learned potential's guess (PET-MAD or PET-OMat) where that lies near the starting structure, and from the starting structure too where the guess goes far. A few collinear magnetic orders are tried wherever a moment survives, and the relaxation keeps the starting symmetry unless such an order lowers it. All this is at 0 K, for perfectly ordered crystals, without zero-point energy, spin–orbit coupling or a Hubbard U. VASP gives the energies, forces and stresses, and our own optimiser moves the atoms and the cell, with the stress corrected for the finite cutoff.", "caveats": ["This functional's exchange is a GGA's, which makes a magnetic insulator's gap far too narrow, or closes it. In our test rev-vdW-DF2 gave NiCl₂ 1.0 eV, where HSE06 gave 4.2."]}, "notes": ["This functional's exchange is a GGA's, which makes a magnetic insulator's gap far too narrow, or closes it. In our test rev-vdW-DF2 gave NiCl₂ 1.0 eV, where HSE06 gave 4.2."], "caution": "Some of these results are doubtful; see the notes after them.", "structure": {"cell": {"a": 6.002, "b": 7.431, "c": 5.344}, "sites": [["Gd", "4c", 0.086, 0.25, 0.4818], ["Mn", "4a", 0, 0, 0], ["O", "4c", 0.4693, 0.25, 0.6049], ["O", "8d", 0.1689, 0.5508, 0.7031]], "relaxed_in": "rVV10", "starting_structure": "a measured one from the Crystallography Open Database", "before_relaxation": {"space_group": "Pnma", "cell": {"a": 5.866, "b": 7.431, "c": 5.318}, "sites": [["Gd", "4c", 0.0807, 0.25, 0.4834], ["Mn", "4a", 0, 0, 0], ["O", "4c", 0.471, 0.25, 0.603], ["O", "8d", 0.1754, 0.5508, 0.7057]]}}, "values": {"volume_Å3_per_atom": 11.92, "density_g_per_cm3": 7.25, "formation_energy_eV_per_atom": -2.817, "band_gap_eV": 0.58, "least_direct_gap_eV": 0.97, "magnetic_order": "antiferromagnetic", "net_spin_moment_μB_per_formula_unit": 0.0, "largest_atomic_spin_moment_μB": 6.79}, "measured": ["Measured at an unlisted temperature: a = 5.866 Å, b = 7.431 Å and c = 5.318 Å (Mori et al., Materials Letters 54, 238, 2002; COD 1531806). The relaxed volume is 2.8% larger. In the measured cell, the relaxed fractional coordinates put every atom within 0.05 Å of its measured place."], "notes_on_the_results": {"notes": ["Relaxed GdMnO₃: space group Pnma, 20 atoms in the primitive cell, 11.92 Å³ per atom, 7.25 g/cm³", "Neighbours: Gd has 8 O at 2.32 to 2.58 Å [1 more O at 3.21 Å]. Mn has 6 O (2 at 1.92, 2 at 1.95 and 2 at 2.30 Å) [MnO₆ octahedron, uneven bonds, angles 87 to 93°]. O1 has 2 Mn at 1.95 Å (145° apart) and 2 Gd at 2.32 and 2.39 Å. O2 has 2 Mn at 1.92 and 2.30 Å and 3 Gd (1 at 2.35, 1 at 2.56 and 1 at 2.58 Å). The shortest Gd–Mn distance is 3.10 Å, Mn–Mn 3.72 Å and Gd–Gd 3.86 Å.", "Formation energy: −2.817 eV per atom, from hcp Gd (space group P6_3/mmc, antiferromagnetic in rVV10, unlike the real metal), antiferromagnetic γ-Mn (space group I4/mmm, not its usual form) and O₂ molecules.", "Magnetism: undecided, since the lowest states are too close to rank with confidence. One has a net moment of 5.0 μB per formula unit, and the results here are for another, which is antiferromagnetic, with no net moment. Mn spins are opposed in all of the Mn–Mn pairs at 3.72 Å and in all at 4.02 Å. Gd spins are opposed in all of the Gd–Gd pairs at 3.86 Å and in all at 3.89 Å. The spins form (011) layers 1.0 to 1.2 Å apart, two up and two down. The pairs of Mn spins that O bridges at over 140° are Mn–O–Mn at 3.72 Å (145°) and 4.02 Å (145°), all opposed. The moments within atomic spheres, whose radii are about 0.4 of each atom's shortest bond and so grow with it, are Gd ±6.79, Mn ±2.95 μB.", "This is the lowest state found from 47 collinear starts. On one structure close to the final one, rougher runs with fewer k-points give the states these energies in meV per Gd or Mn atom, by the share of pairs that are opposed: all of Mn–Mn at 3.72 Å, half at 4.02 Å, none at 5.34 Å and half of Gd–Gd at 3.89 Å, −42; this order (all of Mn–Mn at 3.72 Å, all at 4.02 Å, none at 5.34 Å and all of Gd–Gd at 3.89 Å), −42; all of Mn–Mn at 3.72 Å, all at 4.02 Å, none at 5.34 Å and none of Gd–Gd at 3.89 Å, −41; Gd opposed to Mn, −32; parallel, 0. With each relaxed and with the full k-points, this state lies 32 meV per Gd or Mn atom below parallel spins. The order that is lowest in the list has no final run to set against this one, so the pattern of the opposed spins is in doubt. The gap depends on the order: in rVV10 and on the same k-points, the other state, with a net moment of 5.0 μB per formula unit, has a gap that is 0.12 eV narrower. The list leaves out further states, from −38 up.", "Band gap (rVV10): 0.58 eV, indirect, from the zone-boundary point k = (0, 0.5, 0.5) to Γ. The least direct gap is 0.97 eV, at a point near k = (0.23, 0.02, 0.24). Here k is in the reciprocal axes of the conventional cell."], "on_the_method": {"caveats": ["The order that is lowest in the list has no final run to set against this one, so the pattern of the opposed spins is in doubt."]}}, "run_times": {"this_calculation": ["VASP, rVV10 single point, 62 runs (spin-polarised): from 2.6 min (20 atoms, 72 k-points, light settings) to 4.5 h (40 atoms, 48 k-points) on 32 vCPUs, summing to 19 h.", "The learned potential PET-OMat, finite-difference Hessian to precondition DFT's relaxation, 8 runs: from 8 s (20 atoms) to 30 s (40 atoms) on 4 vCPUs (AMD EPYC), summing to 1.9 min.", "VASP, rVV10 relaxation, 7 runs (spin-polarised): from 35 min (20 atoms, 96 k-points, 6 steps) to 4.3 h (40 atoms, 48 k-points, 6 steps) on 32 vCPUs, summing to 10 h.", "VASP, rVV10 relaxation, unfinished (40 atoms, 48 k-points, spin-polarised): 5.0 h on 32 vCPUs (Intel Xeon).", "VASP, rVV10 single point with band energies (20 atoms, 192 k-points, bands at 225 k-points, spin-polarised): 78 min on 32 vCPUs (Intel Xeon).", "Together these used 1132 vCPU-hours."]}}